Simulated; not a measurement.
{"formula": "Sr2MgRhO6", "space_group": "I4/m", "property": "electronic permittivity and Born charges", "method": {"name": "HSE06 perturbation theory, with the ions held, on the structure from r²SCAN, in its magnetic order", "program": "dft", "known_error": "In our tests of HSE06 on 15 magnetic insulators, beside four in which it gave no value or didn't finish, the electronic permittivity was typically 6% from the measured one, and no crystal's mean error was much over 10%, except in two compounds of Eu, whose values were 20 and 51% too high, but no tested crystal had a moment on a 4d or 5d metal."}, "notes": ["The indices and the reflectance, at normal incidence, hold well below the gap and above the vibrations, and the polarisability is by Clausius and Mossotti's relation. A single permittivity is a mean over directions, and the single index and the reflectance follow from the mean electronic permittivity. The principal indices are listed lowest first, and the birefringence is their spread.", "Tensors have x along a and y in the plane of a and b, and a Born tensor is that of the atom at its site's listed position, with a row for each direction of the field. An element's sites are numbered in the structure's order.", "The structure's stability wasn't tested in HSE06.", "The remaining notes are on the crystal's structure and ground state.", "r²SCAN can choose the wrong magnetic order, or give one to a crystal that really has none."], "caution": "Some of these results are doubtful; see the notes after them.", "values": {"electronic_permittivity": 6.69, "refractive_index": 2.59, "principal_refractive_indices": [2.554, 2.602, 2.602], "birefringence": 0.048, "reflectance_below_the_gap": 0.196, "electronic_polarisability_Å3_per_formula_unit": 19.0, "electronic_permittivity_tensor": [[6.77, 0, 0], [0, 6.77, 0], [0, 0, 6.52]], "born_charges_e": [{"site": "Sr", "mean": 2.51, "tensor": [[2.48, -0.12, 0], [0.12, 2.48, 0], [0, 0, 2.57]]}, {"site": "Mg", "mean": 3.68, "tensor": [[3.7, 0.35, 0], [-0.35, 3.7, 0], [0, 0, 3.64]]}, {"site": "Rh", "mean": 7.29, "tensor": [[7.32, -0.1, 0], [0.1, 7.32, 0], [0, 0, 7.24]]}, {"site": "O1", "mean": -2.62, "tensor": [[-1.91, -0.1, 0], [0.1, -1.91, 0], [0, 0, -4.04]]}, {"site": "O2", "mean": -2.69, "tensor": [[-3.56, -0.94, 0], [-1.03, -2.52, 0], [0, 0, -1.98]]}]}, "structure": {"cell": {"a": 5.534, "c": 7.922}, "sites": [["Sr", "4d", 0, 0.5, 0.25], ["Mg", "2a", 0, 0, 0], ["Rh", "2b", 0, 0, 0.5], ["O", "4e", 0, 0, 0.2576], ["O", "8h", 0.2241, 0.2914, 0]], "relaxed_in": "r²SCAN", "starting_structure": "a calculated one from the Alexandria database"}, "ground_state": {"method": "r²SCAN", "program": "dft", "energy_above_hull_meV_per_atom": 0, "magnetic_order": "antiferromagnetic"}, "notes_on_the_results": {"notes": ["Where the gap without exact exchange is narrow or closed, as it is here, HSE06's electronic permittivity can be far off.", "The remaining notes are on the crystal's structure and ground state.", "Without a U, the gap in r²SCAN of a compound with moments on an open d shell can be several times too narrow.", "The ground state leaves out spin–orbit coupling, which is strong on Rh, and can change or remove the moments, and with them the order and any gap."]}, "run_times": {"this_property": ["HSE06 single point (20 atoms, 36 k-points, spin-polarised): 25 s on 16 vCPUs (AMD EPYC).", "HSE06 DFPT permittivity and Born charges with their ground state (20 atoms, 36 k-points, further k-points of its own for the field's response, spin-polarised): 7.0 min on 32 vCPUs (AMD EPYC).", "Together these used 3.9 vCPU-hours."]}}